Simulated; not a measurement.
{"formula": "C2H6N4O4PRb", "space_group": "Fdd2", "property": "surface energy and band edges", "of": {"face": "(1 1 1)", "terminations": ["H, with ONH at 0.52 Å beneath it as cut", "Rb, with O at 0.44 Å beneath it as cut"]}, "method": {"name": "r²SCAN+rVV10 on a slab", "program": "dft"}, "notes": ["The cut breaks 10.7 Rb–O (2.89 to 3.09 Å) bonds per nm², besides 5.3 H···O (1.86 to 1.89 Å) hydrogen bonds, for the two new faces together.", "The slab's two sides differ, so its energy and stress are their means, and any pair of numbers is in the order of the terminations.", "The slab is bare and stoichiometric. A learned potential (PET-OMat) chose its cut.", "The remaining notes are on the crystal's structure and ground state.", "The gap in r²SCAN+rVV10 is typically 20 to 30% too narrow, by our tests."], "caution": "Some of these results are doubtful; see the notes after them.", "structure": {"cell": {"a": 10.609, "b": 12.538, "c": 11.061}, "sites": [["Rb", "8a", 0, 0, -0.0008], ["C", "16b", 0.0845, 0.1375, 0.7157], ["P", "8a", 0, 0, 0.3196], ["O", "16b", 0.0129, 0.3608, 0.2801], ["O", "16b", 0.0295, 0.1008, 0.253], ["N", "16b", 0.0984, 0.2978, 0.9512], ["N", "16b", 0.1247, 0.229, 0.6607], ["H", "16b", 0.0312, 0.2929, 0.8866], ["H", "16b", 0.0715, 0.2941, 0.6839], ["H", "16b", 0.1113, 0.4792, 0.2317]], "relaxed_in": "r²SCAN+rVV10", "starting_structure": "a calculated one from the Materials Project", "slab": {"atoms": 108, "thickness_A": 19.6, "surface_cell": {"a": 7.66, "b": 8.21, "gamma": 116.6}}}, "values": {"mean_surface_energy_J_per_m2": null, "ionisation_energy_eV": null, "electron_affinity_eV": null}, "ground_state": {"method": "r²SCAN+rVV10", "program": "dft", "energy_above_hull_meV_per_atom": 21, "magnetic_order": "none"}, "notes_on_the_results": {"notes": ["As cut, the slab has an electric field inside, from a polar cut or from charge that passes between its sides, and it wasn't relaxed. Another termination of this face needn't have one. Such a field tilts a slab's levels, and makes its energy depend on its thickness. So its figures are unreliable, and none is given as a value."], "on_the_method": {"known_error": "None applies, since it gives no value."}}, "run_times": {"this_property": ["The learned potential PET-OMat, first guess at the structure, which DFT may not use (36 atoms): 18 s on 4 vCPUs (Intel Xeon).", "The learned potential PET-OMat, screening and relaxations of candidate slabs, 5 runs: from 4.2 min (at most 128 atoms, 1 face) to 8.9 min (at most 128 atoms, 8 faces) on 16 vCPUs (AMD EPYC), summing to 31 min.", "r²SCAN+rVV10 relaxation in a fixed cell, 4 runs (cell with vacuum): from 49 s (72 atoms, 9 k-points, 7 steps) to 94 s (180 atoms, 4 k-points, 8 steps) on 16 vCPUs, summing to 4.4 min.", "r²SCAN+rVV10 single point, 12 runs: from 20 s (72 atoms, 4 k-points, cell with vacuum) to 5.3 min (180 atoms, 42 k-points, cell with vacuum) on 16 vCPUs (AMD EPYC), summing to 18 min.", "r²SCAN+rVV10 single point, 4 runs (36 atoms, 36 k-points): 17 to 23 s each on 4 vCPUs (AMD EPYC), summing to 82 s.", "r²SCAN+rVV10 single point with band energies, 2 runs (cell with vacuum): 75 s (108 atoms, 9 k-points, bands at 20 k-points) and 2.5 min (180 atoms, 6 k-points, bands at 14 k-points) on 16 vCPUs (AMD EPYC).", "r²SCAN+rVV10 single point with band energies, 2 runs (36 atoms, bands at 1 k-point): 12 s (16 k-points) and 17 s (3×3×3 k-mesh) on 4 vCPUs (AMD EPYC).", "HSE06 single point with band energies (36 atoms, 16 k-points, bands at 5 k-points): 37 s on 16 vCPUs (AMD EPYC).", "HSE06 single point, 2 runs (4 k-points, cell with vacuum): 50 s (72 atoms) and 1.9 min (108 atoms) on 16 vCPUs (AMD EPYC).", "Together these used 16 vCPU-hours.", "These runs were for 4 cuts of its faces together."]}}